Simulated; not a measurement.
{"formula": "CrSi2", "space_group": "P6_222", "property": "relaxed structure and ground state", "method": {"name": "B3LYP", "program": "dft", "in_general": "The crystal is relaxed with density functional theory in a plane-wave PAW code, using B3LYP, a hybrid functional that was fitted to molecules, with a fifth of exact exchange, with spin. DFT starts from a learned potential's guess (PET-MAD or PET-OMat) where that lies near the starting structure, and from the starting structure too where the guess goes far. A few collinear magnetic orders are tried wherever a moment survives, and the relaxation keeps the starting symmetry unless such an order lowers it. All this is at 0 K, for perfectly ordered crystals, without zero-point energy, spin–orbit coupling, a Hubbard U or long-range dispersion forces. Here r²SCAN relaxes each crystal first and searches its magnetic orders. B3LYP then relaxes it again on a coarser k-mesh, and its energy is corrected to the usual mesh by the change that r²SCAN shows between the two. In HSE06, where we tested it, that leaves an error of about 2 meV per atom in an insulator, and up to 20 in a metal. Where both functionals give a crystal no moments and a gap of over 0.15 eV, and r²SCAN shows that the coarser mesh displaces its structure, that is corrected in the same way."}, "structure": {"cell": {"a": 4.408, "c": 6.337}, "sites": [["Cr", "3c", 0.5, 0, 0], ["Si", "6i", 0.1659, 0.3318, 0]], "relaxed_in": "B3LYP", "starting_structure": "a measured one from the Crystallography Open Database", "before_relaxation": {"space_group": "P6_222", "cell": {"a": 4.422, "c": 6.351}, "sites": [["Cr", "3c", 0.5, 0, 0], ["Si", "6i", 0.1667, 0.3334, 0]]}}, "values": {"volume_Å3_per_atom": 11.85, "density_g_per_cm3": 5.05, "formation_energy_eV_per_atom": 0.203, "band_gap_eV": 1.73, "least_direct_gap_eV": 1.92, "magnetic_order": "none"}, "measured": ["Measured at an unlisted temperature: a = 4.422 Å and c = 6.351 Å (Arkiv foer Kemi, Mineralogi och Geologi, A 11, 1, 1934; COD 1010033). Cells that old were often given in kX units, and so may be 0.2% too short. The relaxed volume is 0.8% smaller. In the measured cell, the relaxed fractional coordinates put every atom within 0.01 Å of its measured place."], "notes_on_the_results": {"notes": ["Relaxed CrSi₂: space group P6_222, 9 atoms in the primitive cell, 11.85 Å³ per atom, 5.05 g/cm³", "Neighbours: Cr has 10 Si (4 at 2.47, 4 at 2.54 and 2 at 2.55 Å) and 4 Cr at 3.05 Å. Si has 5 Si (2 at 2.46, 1 at 2.53 and 2 at 2.55 Å) and 5 Cr (2 at 2.47, 2 at 2.54 and 1 at 2.55 Å).", "Formation energy: 0.203 eV per atom, from antiferromagnetic bcc Cr (space group Im-3m) and Si (space group Fd-3m).", "Magnetism: no moments. No lower state with moments came from a search in r²SCAN, or from a start with high spins in B3LYP.", "r²SCAN had relaxed the crystal to 11.58 Å³ per atom.", "Band gap (B3LYP): 1.73 eV, indirect, from L to M. The least direct gap is 1.92 eV, at L. On this structure r²SCAN's gap is 0.56 eV, and its least direct gap is 0.75 eV."]}, "run_times": {"this_calculation": ["r²SCAN single point, 5 runs (9 atoms): from 4 s (100 k-points) to 8 s (486 k-points) on 4 vCPUs (AMD EPYC), summing to 33 s.", "r²SCAN relaxation (9 atoms, 245 k-points, 5 steps): 6 s on 4 vCPUs (AMD EPYC).", "B3LYP single point, 3 runs (9 atoms): from 19 s (180 k-points) to 35 s (100 k-points, spin-polarised) on 16 vCPUs, summing to 83 s.", "B3LYP single point (9 atoms, 100 k-points, spin-polarised): 88 s on 16 vCPUs (AMD EPYC).", "B3LYP relaxation (9 atoms, 100 k-points, 6 steps): 18 s on 16 vCPUs (AMD EPYC).", "r²SCAN single point with band energies, 3 runs (9 atoms, 245 k-points): from 5 s (bands at 8 k-points) to 10 s (bands at 109 k-points) on 4 vCPUs (AMD EPYC), summing to 21 s.", "B3LYP single point with band energies (9 atoms, 180 k-points, bands at 2 k-points): 18 s on 16 vCPUs (AMD EPYC).", "Together these used 59 vCPU-minutes."]}}